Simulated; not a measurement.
{"title": "A matched pair for the selective deposition of HfO₂: HfCl₄, with SiMe₂(nOct)(NMe₂) as the inhibitor, on W(110) and on Si₃N₄", "precursor": "HfCl₄ [hafnium tetrachloride]", "inhibitor": "SiMe₂(nOct)(NMe₂) [(dimethylamino)dimethyl(octyl)silane]", "co-reactant": "H₂O [water]", "series": ["Selective deposition: each precursor, after SiMe₂(nOct)(NMe₂) [(dimethylamino)dimethyl(octyl)silane], on two surfaces. The first is bare W(110), and the second is amorphous Si₃N₄ with 4.3 NH₂ and 4.3 NH per nm²", "Selective deposition: HfCl₄ [hafnium tetrachloride], after each inhibitor, on two surfaces. The first is bare W(110), and the second is amorphous Si₃N₄ with 4.3 NH₂ and 4.3 NH per nm²"], "method": "Plane-wave PAW DFT, on periodic slabs. Learned potentials quenched any glass and proposed the poses and paths, and r²SCAN+rVV10 refined the lowest, so it gives the structures, bond lengths and charges. The other functionals' energies are single points on those structures, with hybrids only where the slab has a gap. A lower pose or path may exist, and only a few sorts of first reaction were searched. On a layer those were up to three sorts at what is left of the surface, and one attack on the inhibitor.", "known_errors": "Such calculations failed our test of whether they predict a measured selectivity. A kinetic rule, which we fixed beforehand, turned their energies into a call of growth on one surface, on the other, or with no selectivity. It was right for 22 of 50 published cases (44%), where always saying “no selectivity” is right for 25. Of the 25 selective cases it got 6 and had 3 backwards, and it called 9 of the other 25 selective. Where all the functionals agreed it was right for 19 of 38. On 24 further cases it got 11, as does that same guess. This tests the slabs, the energies and that rule together, and says nothing of any one energy's accuracy. The simpler comparisons of rates that are given here weren't tested themselves, and neither they nor the methods' agreement should be read as a forecast of whether or where a film grows. Each surface is one small, ideal patch, which is taken to stay as it is. A rate is that of the most reactive site that was found, however scarce, so a face with few such sites can seem as reactive as one with many. Steps, grain boundaries, dirt, later reactions, the precursor's decomposition in the gas and the growth of nuclei are left out, so a ratio of first steps' rates isn't a film's selectivity. This method's transition states missed our check against measurements: r²SCAN+rVV10 put 18 of 19, mostly of small molecules on silicon and metals, lower against the gas than experiments do, and was off by 0.38 eV on average (76% of their mean size, or 3.7 decades in a rate at 250 °C), and rev-vdW-DF2 by 0.30 eV (59%). A second check judged r²SCAN+rVV10's mean errors by pass marks that we fixed beforehand. Its measurements are mostly of small molecules, and its desorptions mostly of weakly bound ones, near 200 K. The 55 free-energy barriers to desorption from metals were 22% off, mostly too high, which passes, but is no better than guessing one value for all (rev-vdW-DF2 was 30% off, mostly too low, and misses). Without Au and Ag r²SCAN+rVV10's error is 32%, which would miss. The 31 on bare oxides and graphite were 18% off, which passes (rev-vdW-DF2 was 29% off, and misses). The 20 prefactors of desorption were 1.5 decades off, mostly too high, which only just passes, but is no better than guessing one value for all. The 16 free-energy barriers to a first reaction on metals were 26% off, mostly too low, which misses (rev-vdW-DF2 was 26% off, mostly too low, and misses). The 14 free-energy barriers to a layer's decomposition on metals were 51% off, mostly too high, which misses, and is no better than guessing one value for all (rev-vdW-DF2 was 50% off, and misses). The worst was four times too high, in a perfect layer that left its fragments no free site, and 3 more layers gave no value. The 10 chances that a precursor reacts at a collision were 4.2 decades off, too high in 8, which misses, and is no better than guessing one value for all (rev-vdW-DF2 was 4.0 decades off, too high in 8, and misses). About half of those references are our estimates from the dose that saturates a face, whereas the calculation is for its best site. The 12 chances that H₂ or CH₄ reacts at a collision with a metal were 1.6 decades off, too high in 12, which passes (rev-vdW-DF2 was 1.0 decades off, too high in 10, and passes). The 43 full layers' densities were 27% off, which misses. On metals the outcome was right for 42 of 43 molecules that react on heating, and 18 of 27 that leave whole, which misses. Another 5 of its slowest cases hadn't ended. No rate was checked for a precursor of Mo, Ru or Hf, on a native oxide, or for any precursor on a layer. The Si₃N₄ slab isn't in its lowest form. The values here count from the slab as it was prepared, unless they say otherwise.", "definitions": "Energies are electronic ones, in eV, with no zero-point term. A binding energy, a top and a reaction energy count from the surface and the molecule apart, and are negative where they lie lower. A reaction's top is its highest saddle, or what stands in for one, and its products may lie higher still. Its barrier is that top above the whole molecule's bound state, as it's given. No barrier was searched between that state and the gas or a path's start, so the desorption barrier is taken as the binding's size. A reaction's values are those of the site where its path was followed, and its product may lie lower at another. A table of the fastest reaction's rates takes each method's own fastest at each temperature. But on a layer each reaction's way in from the gas was followed too, and gives the top where it's the harder step. A layer's loss counts from the intact layer, with any co-reactant apart. It's that of one of the better-held molecules, so a weaker one may go sooner, and the last ones later. A method that has no value for it is given r²SCAN+rVV10's in the fates. Those and the uptakes are a freshly dosed layer's, before any co-reactant. A star marks what is bound to the surface, and ·H a molecule or ligand that has taken up a hydrogen.", "rates": {"about": "Rates are by transition-state theory, from each named method's energies on r²SCAN+rVV10's structures, with a value for each temperature. The spread is the range of the methods' logarithms. rev-vdW-DF2 and optB88-vdW are close kin, so their agreement shows little. Gases are ideal, with their translation, rigid rotation, symmetry number and spin. Calculated vibrations are r²SCAN+rVV10's harmonic ones, of the whole molecule and of the surface's light atoms that it engages. A small imaginary one counts as real, and any under 50 cm⁻¹ is raised to that. Vibrations from the clean face are r²SCAN+rVV10's harmonic ones for the same sort of state without the inhibitor, so they leave out any entropy that crowding takes. Estimated vibrations come from a rule of ours, which turns a gas's rigid motions into soft vibrations and is fitted to calculated ones, so their prefactors are only typical ones. On 919 calculated states, most of them outside that fit, it misses the free energy's thermal part by 12% on average (about 13-fold in a rate at 280 °C), and by far more with bulky ligands, so it's shifted to match a like calculated state where there is one. Every site is taken to cover 0.2 nm², to match the calculated one, to ignore its neighbours and to trap each molecule that strikes it while it's empty. Desorption follows from that by detailed balance. “At once” marks a constant over kT/h, about 10¹³ s⁻¹, where this theory fails and no spread is given. A reaction's rate is how fast an unreacted site is converted for good, if that were its only reaction. A product can fall back until its by-product leaves, or until a further step uses it up, which is assumed to take a second. Only the time that a site spends unreacted is counted, so a rate can exceed that step's. A reaction with no barrier, whose product lies below the bound molecule, is taken straight from the gas, with no wait as that molecule, so its rate is an upper limit. A layer's group that leaves as a molecule counts as lost only once it's in the gas. An H atom that splits off an arriving molecule on a metal is assumed not to return. The rate includes the wait for a molecule, so it can't exceed the collisions, and methods that all reach that limit may still differ on the barrier. Tunnelling, other conformers and a weakly bound molecule's free gliding are left out, so the spread isn't the whole error. These are single steps on an ideal face, and not rates of growth.", "celsius": [150, 250, 350], "pressures_Pa": {"precursor": 10, "inhibitor": 100, "co-reactant": 100}}, "surfaces": {"W(110)": {"is": "bare W(110)", "work_function_eV": {"r²SCAN+rVV10": 4.99}}, "Si₃N₄": {"is": "amorphous Si₃N₄ with 4.3 NH₂ and 4.3 NH per nm²", "note": "This is one patch of 1.2 nm² of one glass, whose sites differ from each other and from other patches'. Its top has tetrahedra that share an edge, which may be unusually reactive.", "slab's_band_edges_from_the_vacuum_eV": {"r²SCAN+rVV10": {"highest_filled": -4.53, "lowest_empty": -0.76}, "HSE06-D3(BJ)": {"highest_filled": -5.15, "lowest_empty": -0.75}}}}, "precursor_on_the_clean_surfaces": {"W(110)": {"cell": "1.13 nm², 64 atoms before the gas, 3×3 k-points and 510 eV", "whole_molecule": {"held_by": "4 bonds between its Hf and the face's W and 3 bonds between its Cl and the face's W", "shortest_distances_Å": {"its Hf to the face's W": 2.76, "its Cl to the face's W": 2.51}, "its_most_stretched_bond": "Hf–Cl, by 10%", "bader_charge_of_the_bound_molecule_e": -0.65, "binding_energy_eV": {"r²SCAN+rVV10": -3.09, "rev-vdW-DF2": -2.74, "optB88-vdW": -2.7, "spread": "0.39 eV (13%)"}, "vibrations": "calculated", "desorption": {"log10_prefactor_per_second_at_250_C": 17.4, "log10_rate_constant_per_second": {"r²SCAN+rVV10": [-18.1, -11.3, -6.7], "rev-vdW-DF2": [-14.0, -8.0, -3.9], "optB88-vdW": [-13.5, -7.6, -3.6], "spread": [4.6, 3.7, 3.1]}}}, "fastest_reaction_by_r²SCAN+rVV10_at_250_C": {"equation": "HfCl₄ → HfCl₃* + Cl*", "doubts": ["Some of these results are doubtful; see the notes after them."], "sort": "scission of its Hf–Cl bond", "lengths_at_its_top_Å": {"Hf–Cl, parting": 3.27}, "bader_charge_of_the_gas's_atoms_at_its_end_e": -1.16, "reaction_energy_eV": {"rev-vdW-DF2": -2.66, "optB88-vdW": -2.48}, "vibrations": "calculated", "log10_prefactor_per_second_at_250_C": 12.2, "notes_on_the_results": {"doubts": ["By r²SCAN+rVV10 at 250 °C its product mostly falls back, so its rate rests on the assumed further step, and would be higher if that is quicker, as when its parts move apart on the metal or one of them desorbs."]}}}, "Si₃N₄": {"cell": "1.16 nm², 105 atoms before the gas, 1×1 k-points and 510 eV", "whole_molecule": {"held_by": "2 bonds between its Hf and the face's N and 1 hydrogen bond between its Cl and the face's H", "shortest_distances_Å": {"its Hf to the face's N": 2.32, "its Cl to the face's H": 2.37}, "its_most_stretched_bond": "Hf–Cl, by 7%", "bader_charge_of_the_bound_molecule_e": -0.2, "binding_energy_eV": {"r²SCAN+rVV10": -2.08, "rev-vdW-DF2": -1.84, "optB88-vdW": -2.03, "HSE06-D3(BJ)": -2.35, "ωB97M-V": -2.29, "spread": "0.51 eV (25%)"}, "vibrations": "calculated", "desorption": {"log10_prefactor_per_second_at_250_C": 17.7, "log10_rate_constant_per_second": {"r²SCAN+rVV10": [-5.6, -1.1, 1.9], "rev-vdW-DF2": [-2.8, 1.1, 3.8], "optB88-vdW": [-5.0, -0.7, 2.3], "HSE06-D3(BJ)": [-8.9, -3.8, -0.3], "ωB97M-V": [-8.2, -3.2, 0.1], "spread": [6.1, 4.9, 4.1]}}}, "fastest_reaction_by_r²SCAN+rVV10_at_250_C": {"equation": "N–H* + HfCl₄ → N–HfCl₃* + HCl", "sort": "exchange of its Cl with the face's N–H", "lengths_at_its_top_Å": {"N–H, parting": 1.52, "Hf–Cl, parting": 4.18, "Hf–N, forming": 2.13}, "reaction_energy_with_the_by_product_in_the_gas_eV": {"r²SCAN+rVV10": -0.81, "rev-vdW-DF2": -0.64, "optB88-vdW": -0.76, "HSE06-D3(BJ)": -1.02, "ωB97M-V": -0.99, "spread": "0.38 eV (47%)"}, "desorption_barrier_of_the_by_product_eV": {"r²SCAN+rVV10": 0.48, "rev-vdW-DF2": 0.44, "optB88-vdW": 0.48, "HSE06-D3(BJ)": 0.49, "ωB97M-V": 0.37, "spread": "0.12 eV (25%)"}, "vibrations": "calculated", "log10_prefactor_per_second_at_250_C": 12.0}}}, "inhibitor_on_the_clean_surfaces": {"W(110)": {"cell": "1.48 nm², 84 atoms before the gas, 3×3 k-points and 510 eV", "doubts": ["Some of these results are doubtful; see the notes after them."], "whole_molecule": {"held_by": "1 bond between its N and the face's W", "shortest_distances_Å": {"its N to the face's W": 2.42}, "its_most_stretched_bond": "Si–N, by 6%", "bader_charge_of_the_bound_molecule_e": -0.2, "binding_energy_eV": {"r²SCAN+rVV10": -2.25, "rev-vdW-DF2": -1.9, "optB88-vdW": -2.06, "spread": "0.35 eV (16%)"}, "vibrations": "calculated", "desorption": {"log10_prefactor_per_second_at_250_C": 21.6, "log10_rate_constant_per_second": {"r²SCAN+rVV10": [-5.8, -0.5, 3.0], "rev-vdW-DF2": [-1.6, 2.8, 5.8], "optB88-vdW": [-3.5, 1.3, 4.5], "spread": [4.2, 3.3, 2.8]}}}, "fastest_reaction_by_r²SCAN+rVV10_at_250_C": {"equation": "SiMe₂(nOct)(NMe₂) → C₁₂H₂₈NSi* + H*, by C–H scission", "doubts": ["Some of these results are doubtful; see the notes after them."], "sort": "scission of one of its C–H bonds", "lengths_at_its_top_Å": {"C–H, parting": 1.4}, "bader_charge_of_the_gas's_atoms_at_its_end_e": -1.14, "reaction_energy_eV": {"r²SCAN+rVV10": -3.09, "rev-vdW-DF2": -2.63, "optB88-vdW": -2.69, "spread": "0.46 eV (15%)"}, "vibrations": "calculated", "log10_prefactor_per_second_at_250_C": 12.2, "notes_on_the_results": {"doubts": ["On its path the molecule comes near its periodic image, so the values include that contact.", "Its reaction energy is that of a lower form of the product, to which no way was calculated."]}}, "other_reactions": [{"equation": "SiMe₂(nOct)(NMe₂) → SiC₁₁H₂₆N* + CH₃*", "doubts": ["Some of these results are doubtful; see the notes after them."], "r²SCAN+rVV10": {"reaction_energy_eV": -3.45}, "notes_on_the_results": {"doubts": ["On its path the molecule comes near its periodic image, so the values include that contact.", "Its reaction energy is that of a lower form of the product, to which no way was calculated."]}}, {"equation": "SiMe₂(nOct)(NMe₂) → SiMe₂(nOct)* + NMe₂*", "doubts": ["Some of these results are doubtful; see the notes after them."], "r²SCAN+rVV10": {"reaction_energy_eV": -3.42}, "notes_on_the_results": {"doubts": ["Another proposed path, which might be lower, came to nothing in DFT.", "On its path the molecule comes near its periodic image, so the values include that contact.", "Its reaction energy is that of a lower form of the product, to which no way was calculated."]}}], "notes_on_the_results": {"doubts": ["The bound molecule comes within 2.9 Å of its periodic image, so its energy includes that contact."]}}, "Si₃N₄": {"cell": "2.33 nm², 210 atoms before the gas, 1×1 k-points and 510 eV", "whole_molecule": {"held_by": "1 hydrogen bond between its N and the face's H", "shortest_distances_Å": {"its N to the face's H": 2.21}, "bader_charge_of_the_bound_molecule_e": -0.02, "binding_energy_eV": {"r²SCAN+rVV10": -1.1, "rev-vdW-DF2": -0.96, "optB88-vdW": -1.34, "HSE06-D3(BJ)": -1.24, "ωB97M-V": -1.22, "spread": "0.38 eV (35%)"}, "vibrations": "calculated", "desorption": {"log10_prefactor_per_second_at_250_C": 20.2, "log10_rate_constant_per_second": {"r²SCAN+rVV10": [8.3, 10.6, 12.1], "rev-vdW-DF2": [10.0, 12.0, "at once"], "optB88-vdW": [5.5, 8.3, 10.2], "HSE06-D3(BJ)": [6.6, 9.2, 11.0], "ωB97M-V": [6.9, 9.4, 11.1], "spread": [4.5, 3.7, null]}}}, "fastest_reaction_by_r²SCAN+rVV10_at_250_C": {"equation": "N–H* + SiMe₂(nOct)(NMe₂) → N–SiMe₂(nOct)* + HNMe₂", "sort": "exchange of its NMe₂ with the face's N–H", "lengths_at_its_top_Å": {"N–H, parting": 1.67, "H–N, forming": 1.08, "Si–N, forming": 2.41}, "reaction_energy_with_the_by_product_in_the_gas_eV": {"r²SCAN+rVV10": -0.83, "rev-vdW-DF2": -0.75, "optB88-vdW": -1.03, "HSE06-D3(BJ)": -1.03, "ωB97M-V": -0.95, "spread": "0.28 eV (34%)"}, "desorption_barrier_of_the_by_product_eV": {"r²SCAN+rVV10": 0.55, "rev-vdW-DF2": 0.48, "optB88-vdW": 0.62, "HSE06-D3(BJ)": 0.57, "ωB97M-V": 0.62, "spread": "0.14 eV (25%)"}, "vibrations": "calculated", "log10_prefactor_per_second_at_250_C": 11.2}}}, "inhibitor_layers": {"W(110)": {"form": "a layer of SiC₁₁H₂₆N and CH₃ from SiMe₂(nOct)(NMe₂), held by Si–W and N–W bonds (SiMe₂(nOct)(NMe₂) → SiC₁₁H₂₆N* + CH₃*)", "molecules_in_the_cell": 2, "molecules_per_nm2": 1.3, "height_Å": 7.8, "bonds_to_the_face_of_its_largest_fragment": {"Si–W": {"for_each_molecule": 2.5, "mean_Å": 2.74}, "N–W": {"for_each_molecule": 1.0, "mean_Å": 2.27}}, "share_of_the_face_hidden_from_above": 0.95, "widest_opening_from_above_Å": 1.2, "widest_opening_with_one_missing_Å": 4.1, "energy_of_adding_the_first_eV": {"r²SCAN+rVV10": -3.66, "rev-vdW-DF2": -3.14, "optB88-vdW": -3.07, "spread": "0.59 eV (16%)"}, "loss_by_heat": {"equation": "C₁₁H₂₆NSi* → C₈H₁₇* + C₃H₉NSi*", "doubts": ["Only the scission of one of each molecule's Si–C bonds was searched. Its other bonds may part far sooner.", "Some of these results are doubtful; see the notes after them."], "reaction_energy_eV": {"r²SCAN+rVV10": -0.14, "rev-vdW-DF2": -0.09, "optB88-vdW": 0.03, "spread": "0.17 eV (121%)"}, "vibrations": "estimated", "log10_rate_of_crossing_its_top_per_molecule_per_second": {"r²SCAN+rVV10": [5.6, 7.1, 8.1], "rev-vdW-DF2": [5.9, 7.4, 8.4], "optB88-vdW": [5.4, 6.9, 8.0], "spread": [0.5, 0.5, 0.4]}, "notes_on_the_results": {"doubts": ["By r²SCAN+rVV10 at 250 °C its product mostly falls back, so its rate of crossing is an upper limit on its decomposing by this path.", "Its top has no imaginary vibration among the atoms that were moved, so it's very flat, or needs more of the face to move.", "Its saddle is very loose, or another motion's.", "In C₁₁H₂₆NSi* → C₈H₁₇* + C₃H₉NSi* nothing was followed to the gas. Its products lie where the path ended, which may be far above their lowest places. So the molecule may decompose nearly as fast as it crosses that top."]}}, "loss_by_H₂O": {"equation": "C₁₁H₂₆NSi* + H₂O → C₁₁H₂₇NOSi + H*", "doubts": ["Some of these results are doubtful; see the notes after them."], "reaction_energy_with_the_by_product_in_the_gas_eV": {"r²SCAN+rVV10": 1.11, "rev-vdW-DF2": 0.98, "optB88-vdW": 1.14, "spread": "0.16 eV (14%)"}, "vibrations": "calculated", "log10_rate_per_molecule_per_second": {"r²SCAN+rVV10": [-9.6, -7.4, -5.8], "rev-vdW-DF2": [-10.6, -8.2], "optB88-vdW": [-10.8, -8.3, -6.6]}, "notes_on_the_results": {"doubts": ["On its path the molecule comes near its periodic image, so the values include that contact.", "The layer is crowded, in that its weakest molecule gains 0.8 eV less than a lone one in r²SCAN+rVV10. Any one molecule's loss can relieve that, so a fast loss may only thin the layer."]}}}, "Si₃N₄": {"no_layer": "No layer was built, since by r²SCAN+rVV10 the whole molecule leaves within a second even at 100 °C, and no reaction that was found would leave a lasting product within an hour at 1 kPa and up to 400 °C."}}, "precursor_on_a_full_layer": {"W(110)": {"note": "These take the layer as given, though r²SCAN+rVV10 doesn't show it to stay at 150 or 250 or 350 °C.", "cell": "1.48 nm², with 170 atoms in the slab and its layer, 2×2 k-points and a cutoff of 510 eV", "doubts": ["Some of these results are doubtful; see the notes after them."], "not_searched": ["The products of an attack at the N that anchors the inhibitor, with a ligand going to the face's W didn't keep their bonds as DFT relaxed them."], "whole_molecule": {"held_by": "no bond or hydrogen bond, going by distances", "shortest_distances_Å": {"its Hf to an inhibitor's H": 2.55}, "height_of_its_Hf_above_the_undisturbed_layer's_highest_heavy_atom_Å": -0.5, "bader_charge_of_the_bound_molecule_e": -0.03, "binding_energy_eV": {"r²SCAN+rVV10": -0.54, "rev-vdW-DF2": -0.48, "optB88-vdW": -0.76, "spread": "0.28 eV (52%)"}, "vibrations": "estimated", "desorption": {"log10_prefactor_per_second_at_250_C": 16.5, "log10_rate_constant_per_second": {"r²SCAN+rVV10": [11.4, 12.4, 13.0], "rev-vdW-DF2": [12.1, 13.0, "at once"], "optB88-vdW": [8.8, 10.3, 11.3], "spread": [3.3, 2.7, null]}}}, "notes_on_the_results": {"doubts": ["The whole precursor also has a lower state between the inhibitors. In r²SCAN+rVV10 it lies at -1.51 eV from the gas, and a held structure on that way in at +0.11. The rates don't wait in it, and so may be too high where it's cool."]}}}, "precursor_on_a_layer_with_one_molecule_missing": {"W(110)": {"note": "These take the layer as given, though r²SCAN+rVV10 doesn't show it to stay at 150 or 250 or 350 °C.", "cell": "1.48 nm², with 127 atoms in the slab and its layer, 2×2 k-points and a cutoff of 510 eV", "not_searched": ["No further reaction was searched, since in the learned potential the precursor reacts freely with the face itself."], "whole_molecule": {"held_by": "bonding of its Hf to the face's W and bonding of its Cl to the face's W", "shortest_distances_Å": {"its Cl to the face's W": 2.55, "its Hf to the face's W": 2.8}, "height_of_its_Hf_above_the_undisturbed_layer's_highest_heavy_atom_Å": -1.3, "bader_charge_of_the_bound_molecule_e": -0.79, "binding_energy_eV": {"r²SCAN+rVV10": -2.61, "rev-vdW-DF2": -2.23, "optB88-vdW": -2.26, "spread": "0.38 eV (15%)"}, "vibrations": "estimated", "desorption": {"log10_prefactor_per_second_at_250_C": 18.3, "log10_rate_constant_per_second": {"r²SCAN+rVV10": [-12.0, -6.2, -2.3], "rev-vdW-DF2": [-7.6, -2.6, 0.7], "optB88-vdW": [-7.9, -2.8, 0.5], "spread": [4.4, 3.6, 3.0]}}}, "fastest_reaction_by_r²SCAN+rVV10_at_250_C": {"equation": "HfCl₄ → its products* (Hf–Cl parted)", "doubts": ["Some of these results are doubtful; see the notes after them."], "sort": "the reaction of a pose as DFT relaxed it", "reaction_energy_eV": {"r²SCAN+rVV10": -2.78, "rev-vdW-DF2": -2.43, "optB88-vdW": -2.4, "spread": "0.38 eV (14%)"}, "vibrations": "estimated", "notes_on_the_results": {"doubts": ["No barrier was found on the path to its product, so its rate is an upper limit.", "That nothing hinders its way from the gas is the learned potential's finding alone."]}}, "other_reactions": [{"equation": "HfCl₄ → HfCl₃* + Cl*", "r²SCAN+rVV10": {"reaction_energy_eV": -2.87}, "notes_on_the_results": {"doubts": ["At 250 °C its product mostly falls back."]}}]}}, "comparison": {"about": "These are calculated steps on ideal slabs, and no forecast of whether or where a film grows, even where the methods agree. A rule that we built on such steps called 22 of 50 published cases of selective deposition rightly (44%), where always saying “no selectivity” gets 25. What follows comes from the same states as the rates above. The precursor's uptake is how often an empty site gains it for at least a second. Where the bound molecule stays that long, every collision is assumed to count, less any that a calculated saddle before that state turns back. Otherwise it's the collisions times the chance of its likeliest reaction that leaves its central atom there. It has a range where a product can fall back or carry that atom off, or where the whole molecule, if it ignored its neighbours, would fill most sites but leaves within a second, as the further step that uses that state up takes a second or no time. Where r²SCAN+rVV10 has a by-product leave within that second, its calculated exit is the further step, and gives no range. By our own criterion the inhibitor stays where a lone molecule takes the layer's form within 100 s at 100 Pa, and then can't return to the gas within a second. A form that loses an H to a metal, or an acidic one to a bare metallic nitride's N or a metal's adsorbed O (whose hop to the metal is assumed), stays instead unless it's over 0.2 eV uphill in free energy, with that H adsorbed or gone as H₂ at 0.1 Pa, and always where we lack the H's energy. The layer is then taken to be complete, unless heat removes one of its molecules, or takes one over the top of a scission on a metal (other than a β hydrogen's), within a second, which may only thin it, and the precursor then has no rate. Nor has it where a form that wouldn't last crosses such a top, or loses one of two fragments other than H, sooner than it returns to the gas. Otherwise, where no form stays the surface is taken to be clean, though a few molecules may still break there, and where only another form does, whose layer wasn't calculated, the precursor has no rate. A layer is full by our own cut-off on what a further molecule gains, and a missing molecule's site is as it was before the inhibitor came. Further bonds, cross-links and reactions of a molecule's leftover ligands are left out, and only a few sorts of loss were searched. A form that has given off a by-product is assumed not to return, though on a hydroxylated oxide it might, by taking a neighbouring OH's proton.", "the_inhibitor's_fate": {"W(110)": {"note": "These leave out a possible way of decomposing, which wasn't searched.", "r²SCAN+rVV10": ["thins or decomposes", "thins or decomposes", "thins or decomposes"], "rev-vdW-DF2": ["thins or decomposes", "thins or decomposes", "thins or decomposes"], "optB88-vdW": ["thins or decomposes", "thins or decomposes", "thins or decomposes"]}, "Si₃N₄": {"r²SCAN+rVV10": ["reacts too slowly to stay", "reacts too slowly to stay", "reacts too slowly to stay"], "rev-vdW-DF2": ["reacts too slowly to stay", "reacts too slowly to stay", "reacts too slowly to stay"], "optB88-vdW": ["reacts too slowly to stay", "reacts too slowly to stay", "reacts too slowly to stay"], "HSE06-D3(BJ)": ["reacts too slowly to stay", "reacts too slowly to stay", "reacts too slowly to stay"], "ωB97M-V": ["reacts too slowly to stay", "reacts too slowly to stay", "reacts too slowly to stay"]}}, "log10_of_the_precursor's_uptake_on_W(110)_over_that_on_Si₃N₄": {"without the inhibitor": {"r²SCAN+rVV10": [0.0, 0.0, 0.0], "rev-vdW-DF2": [0.0, 0.0, 0.0], "optB88-vdW": [0.0, 0.0, 0.0], "spread": [0.0, 0.0, 0.0]}}, "at_250_C": {"the inhibitor": "By r²SCAN+rVV10, on W(110) the inhibitor thins or decomposes, and on Si₃N₄ it reacts too slowly to stay. On W(110) heat breaks up a better-held molecule of the layer in very roughly 10^-7 s (C₁₁H₂₆NSi* → C₈H₁₇* + C₃H₉NSi*, -0.1 eV), though its fragments may rejoin. What that leaves can differ from the calculated gap. On W(110) the layer's form comes from a reaction in which its Si–C bond parts, but a lone molecule mostly reacts by scission of one of its C–H bonds, from which no way to that form was calculated.", "without the inhibitor": "By r²SCAN+rVV10, on W(110) the precursor binds by 3.1 eV and stays, and is assumed to be taken up at every collision, which is an upper limit, as any barrier on its way in is left out. On Si₃N₄ the precursor binds by 2.1 eV and stays, and is assumed to be taken up at every collision, which is an upper limit, as any barrier on its way in is left out. Its calculated uptake is within tenfold on the two by all 3 methods. It's over 1 s⁻¹ on both by all 3 methods."}}}